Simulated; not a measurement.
{"formula": "InSb3Te6", "space_group": "P2_1/m", "property": "Mössbauer parameters", "of": {"nucleus": "121Sb"}, "method": {"name": "r²SCAN+rVV10", "program": "dft", "known_error": "In our tests its isomer shifts missed 16 measured ones by 0.5 mm/s on average, and its quadrupole couplings missed 83 measured ones of various elements, three of them Sb's, by 10% in the median."}, "notes": ["The parameters are for atoms at rest. Velocities are for the γ ray of 37.13 keV. The coupling is eQVzz, for the ground level's tabulated quadrupole moment Q of −543 mb (Stone, IAEA, INDC(NDS)-0833, 2021). A site's number counts its element's sites in the structure's order.", "The isomer shift is against InSb, from the density at the nucleus by a straight line that is fitted to the measured shifts of 16 sites. In our tests that line put InSb itself at +0.47 mm/s, and not at zero. How well it ranks similar crystals hasn't been tested.", "Spin–orbit coupling is left out, which can move the gradients at and beside In, Sb and Te. In our tests it moved some heavy elements' by next to nothing, and Bi's in Bi₂Se₃ by over half.", "The remaining notes are on the crystal's structure and ground state.", "Without spin–orbit coupling, a narrow gap in r²SCAN+rVV10 of a compound of Sb, Te, Hg or Tl can be too wide as well as too narrow."], "caution": "The crystal's structure or ground state is in some doubt; see the notes after the results.", "structure": {"cell": {"a": 12.768, "b": 4.25, "c": 14.131, "beta": 117.08}, "sites": [["In", "2e", 0.0472, 0.25, 0.4056], ["Sb", "2e", 0.2623, 0.25, 0.7664], ["Sb", "2e", 0.4471, 0.25, 0.3531], ["Sb", "2e", 0.9016, 0.25, 0.0655], ["Te", "2e", 0.1675, 0.25, 0.0917], ["Te", "2e", 0.4877, 0.25, 0.7661], ["Te", "2e", 0.6521, 0.25, 0.5494], ["Te", "2e", 0.6657, 0.25, 0.0717], ["Te", "2e", 0.8355, 0.25, 0.4263], ["Te", "2e", 0.9735, 0.25, 0.743]], "relaxed_in": "r²SCAN+rVV10", "starting_structure": "a calculated one from the Alexandria database"}, "values": {"sites": {"Sb1": {"isomer_shift_mm_per_s": -5.42, "quadrupole_coupling_mm_per_s": 3.73, "Vzz_1e21_V_per_m2": -8.51, "asymmetry": 0.13, "Vzz_axis": "at 27° to its shortest bond (to Te)"}, "Sb2": {"isomer_shift_mm_per_s": -5.58, "quadrupole_coupling_mm_per_s": 5.75, "Vzz_1e21_V_per_m2": -13.1, "asymmetry": 0.41, "Vzz_axis": "towards a neighbouring Te"}, "Sb3": {"isomer_shift_mm_per_s": -5.78, "quadrupole_coupling_mm_per_s": -2.6, "Vzz_1e21_V_per_m2": 5.93, "asymmetry": 0.67, "Vzz_axis": "along a (towards a neighbouring Te)"}}, "mean_isomer_shift_mm_per_s": -5.6}, "ground_state": {"method": "r²SCAN+rVV10", "program": "dft", "energy_above_hull_meV_per_atom": 72, "magnetic_order": "none"}, "notes_on_the_results": {"notes": ["By Löwdin's projections, Sb1's valence shell holds 1.90 s and 2.78 p electrons, of which the p orbital along the axis of Vzz holds 0.97 electrons, and the two across it 0.90 each on average; Sb2's valence shell holds 1.90 s and 2.77 p electrons, of which the p orbital along the axis of Vzz holds 0.97 electrons, and the two across it 0.90 each on average; Sb3's valence shell holds 1.91 s and 2.75 p electrons, of which the p orbital along the axis of Vzz holds 0.90 electrons, and the two across it 0.92 each on average. These counts move charge from anions to cations, so they compare only between sites with like neighbours, and to about 0.03 electron. In our tests an imbalance of under 0.2 electron followed the gradient poorly. In a few test crystals an s electron was worth about −19 mm/s of shift, and a p electron +1.", "The remaining notes are on the crystal's structure and ground state.", "The ground state's band edges weren't searched for again with spin–orbit coupling, so its gap with that may be too wide."]}, "run_times": {"this_property": ["r²SCAN+rVV10 single point with electric field gradients (20 atoms, 70 k-points): 26 s on 16 vCPUs (AMD EPYC).", "r²SCAN+rVV10 single point (20 atoms, 70 k-points): 41 s on 16 vCPUs (AMD EPYC).", "Together these used 18 vCPU-minutes."]}}